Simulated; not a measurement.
{"formula": "Tl2SrSnCl6", "space_group": "R3", "property": "Bader charges", "method": {"name": "r²SCAN+rVV10, with Bader's analysis of the density", "program": "our DFT code", "known_error": "In our tests on over 100 crystals, our DFT code's and VASP's mean charges of an element differed by 0.01 e in the median, and by about 0.3 e at most, in perchlorates, where our DFT code's match a calculation with all the electrons."}, "notes": ["A Bader charge is not an oxidation state: in a salt it's usually smaller, and in an alloy it also counts how the atoms share the space.", "Our own script averages the atoms' charges, and gives any maximum of the density on a bond between two like atoms of a non-metal or metalloid to those atoms.", "The values leave out spin–orbit coupling.", "The remaining notes are on the crystal's structure and ground state.", "Without spin–orbit coupling, the gap in r²SCAN+rVV10 of a halide of Tl or Pb is typically about 10% too narrow.", "With spin–orbit coupling a gap in r²SCAN+rVV10 is usually too narrow, so it needn't be nearer the real one than the gap without."], "caution": "The crystal's structure or ground state is in some doubt; see the notes after the results.", "structure": {"cell": {"a": 7.859, "c": 17.593}, "sites": [["Tl", "3a", 0, 0, 0], ["Tl", "3a", 0, 0, 0.5004], ["Sr", "3a", 0, 0, 0.2378], ["Sn", "3a", 0, 0, 0.7377], ["Cl", "9b", 0.0777, 0.3748, 0.7984], ["Cl", "9b", 0.0918, 0.7234, 0.307]], "relaxed_in": "r²SCAN+rVV10", "starting_structure": "a calculated one from the Alexandria database"}, "values": {"mean_charges_e": {"Tl": 0.76, "Sr": 1.62, "Sn": 1.36, "Cl": -0.75}, "mean_basin_volumes_Å3": {"Tl": 34.3, "Sr": 19.1, "Sn": 23.6, "Cl": 33.7}}, "ground_state": {"method": "r²SCAN+rVV10", "program": "our DFT code", "energy_above_hull_meV_per_atom": 69, "magnetic_order": "none"}, "notes_on_the_results": {"notes": ["The remaining notes are on the crystal's structure and ground state.", "The crystal's relaxation moved far from the starting structure."]}, "run_times": {"this_property": ["Our DFT code, r²SCAN+rVV10 single point with Bader charges (10 atoms, 5×5×5 k-mesh): 30 s on 4 vCPUs (Intel Xeon)."]}}